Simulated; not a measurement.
{"formula": "SrAlSi", "space_group": "I4_1md", "property": "relaxed structure and formation energy", "method": {"name": "r²SCAN", "program": "dft", "known_error": "On alloys and other crystals with few anions or none in our tests, it missed measured formation enthalpies by 0.05 eV per atom and volumes by 1.5% on average. Its competing phases and elements may have used any of our builds. Put on one zero, their energies agreed within 0.13 meV per atom in nine of ten, but about one magnetic run in fifty ended in another state."}, "notes": ["A learned potential took the relaxation's first steps, and DFT finished it. No distortion of lower symmetry was looked for, except any that an order of spins or orbitals brings, so the crystal may be unstable against one.", "The hull is built from a list of measured and predicted phases of these elements, in the same method. Most of those were relaxed by a learned potential and then loosely by DFT, which in a few left the potential's cell as it was.", "The states at the Fermi level are averaged over about 0.1 eV.", "The formation energy is relative to fcc Sr (ferromagnetic in r²SCAN, unlike the real metal; the moments lower that metal by about 8 meV per Sr atom), fcc Al and diamond Si."], "structure": {"cell": {"a": 4.432, "c": 14.883}, "sites": [["Sr", "4a", 0, 0, 0], ["Al", "4a", 0, 0, 0.4181], ["Si", "4a", 0, 0, 0.584]], "relaxed_in": "r²SCAN", "before_relaxation": {"source": "a calculated one from the Alexandria database", "space_group": "I4_1md", "cell": {"a": 4.435, "c": 14.907}, "sites": [["Sr", "4a", 0, 0, 0], ["Al", "4a", 0, 0, 0.4176], ["Si", "4a", 0, 0, 0.584]]}}, "values": {"formation_energy_eV_per_atom": -0.422, "energy_above_hull_meV_per_atom": 44, "cohesive_energy_eV_per_atom": 3.77, "band_gap_eV": 0.0, "states_at_fermi_level_per_eV_per_atom": 0.41, "unenhanced_sommerfeld_coefficient_mJ_per_K2_per_mol_of_atoms": 0.96, "density_g_per_cm3": 3.24, "volume_Å3_per_atom": 24.37, "magnetic_order": "none", "dimensions_of_bonding": 3, "is_polar": true, "nearest_neighbours_Å": {"Al–Si": 2.47, "Sr–Si": 3.32}, "neighbours": {"Sr": "6 Si (2 at 3.32 and 4 at 3.37 Å) and 6 Al (2 at 3.34 and 4 at 3.36 Å)", "Al": "3 Si (1 at 2.47 and 2 at 2.55 Å) and 6 Sr (2 at 3.34 and 4 at 3.36 Å)", "Si": "3 Al (1 at 2.47 and 2 at 2.55 Å) and 6 Sr (2 at 3.32 and 4 at 3.37 Å)"}, "lowest_mixture_of_other_formulas": [{"formula": "Sr3Al2Si2", "space_group": "Immm", "share_of_atoms": 0.583, "formation_energy_eV_per_atom": -0.483, "structure_is_from": "the Materials Project"}, {"formula": "SrAl2Si2", "space_group": "P-3m1", "share_of_atoms": 0.417, "formation_energy_eV_per_atom": -0.357, "structure_is_from": "the Materials Project"}], "energy_above_that_mixture_meV_per_atom": 8}, "measured": ["Measured on SrAlSi (phase not stated): Sommerfeld coefficient 1.8 mJ/(K²·mol of atoms).", "Measured on SrAlSi (phase not stated): band gap 0 eV (a metal, no gap)."], "notes_on_the_results": {"notes": ["The crystal lies 44 meV per atom above another structure of this formula, one from the Materials Project in space group P-6m2. That structure has a formation energy of −0.466 eV per atom and 24.9 Å³ per atom, and is listed with 3 atoms in its primitive cell. On its own mesh of k-points, that structure's gap is zero in r²SCAN.", "No moments survive from a start with parallel spins."]}, "run_times": {"relaxation_and_ground_state": ["The learned potential PET-MAD, first guess at the structure, which DFT may not use (6 atoms): 11 s on 4 vCPUs (Intel Xeon).", "r²SCAN single point, 4 runs (6 atoms): from 8 s (75 k-points, spin-polarised) to 22 s (800 k-points) on 4 vCPUs (Intel Xeon), summing to 65 s.", "r²SCAN relaxation (6 atoms, 288 k-points, 5 steps): 36 s on 4 vCPUs (Intel Xeon).", "r²SCAN single point with band energies (6 atoms, 400 k-points, bands at 172 k-points): 68 s on 4 vCPUs (Intel Xeon).", "Together these used 12 vCPU-minutes."]}}